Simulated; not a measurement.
{"fragment": "ring-C6", "formula": "C6", "abbreviations": {"ring-C6": "a ring of bare carbon atoms, C6"}, "face": "Mo(321)", "about": "Part of a survey of atoms and small clusters of C, B, Si and P, some with N or O, which a precursor or co-reactant might leave in the thermal atomic layer deposition of Mo on itself. The slab was cut from the crystal at rev-vdW-DF2's lattice (a = 3.149 Å), and is 8.2 Å thick, with its lowest 45% of atoms held. It has narrow (110) terraces, between close-packed steps. In rev-vdW-DF2's tests of this slab with Cl, CO and an adatom, a finer k-mesh than the energies' moved an energy of adsorption by up to 0.02 eV (0.9%), a wider cell (where the site was the same) by 0.010 eV (0.5%), and more held layers by 0.007 eV (0.4%), where the percentages are of those energies' mean size.", "method": "Plane-wave PAW DFT. rev-vdW-DF2 made the structures and vibrations, from starts that learned potentials proposed, and r²SCAN+rVV10, optB88-vdW and RPBE are single points on those structures. optB88-vdW is close kin to rev-vdW-DF2, so their agreement shows little, and RPBE has no dispersion, so it binds large fragments too weakly. A star marks what is adsorbed. Each fragment is alone in its cell on a clean face, where a film that grows is crowded and rough. Energies are electronic, with no zero-point energy unless they say so. The slab is Mo66, with its lowest 30 atoms held, in a cell of 1.11 nm² by 22.5 Å, with a dipole correction. Its k-mesh is 2×2 shifted for structures and 3×3 for energies, which are extrapolated from a Gaussian smearing of 0.2 eV. Each energy had a search for lower electronic states. rev-vdW-DF2's also tested for a magnet, and the other methods have spin only where it found one. Free molecules and solids were relaxed in rev-vdW-DF2 too, in cells and meshes of their own, and each method has one cutoff for them and the slab. Atoms count as bonded within 1.22 times the sum of their covalent radii plus 0.1 Å, and hollows of different stacking aren't told apart. Wavenumbers are with the slab held still, so by the reduced mass the stretch of a bond to one of its atoms is too low, by up to about half where that atom is much the lighter.", "search": "The learned potential PET-MAD relaxed 112 starts, which were made by docking it at random sites. It then tried 96 changes to the lowest. Another learned potential relaxed 144 more starts. DFT relaxed 2 of the proposed structures.", "known_errors": ["Against 9 binding energies of H, O and small molecules on Ru, Rh and Ir, derived from measurements, the mean absolute error was 0.33 eV (29% of the mean size) in rev-vdW-DF2, 0.49 (43%) in r²SCAN+rVV10, 0.33 (29%) in optB88-vdW and 0.29 (25%) in RPBE. In rev-vdW-DF2, all of them were too strong. RPBE's error is mostly that of NH₃ and two alkanes, which it binds too weakly or not at all. In rev-vdW-DF2, 7 differences between them of over 0.2 eV (0.61 on average) were 25% off, and 100% had the right sign. So rev-vdW-DF2 missed our pass mark (0.2 eV and 25%, with differences under 50% off and 85% right in sign). Trends between faces are barely tested. No measured case had a halogen, a precursor or a large ligand, or was on Mo or a compound.", "No measured case had B, Si, P, a bare cluster or a C–C scission, and the error in an energy of formation grows with each atom.", "A random 75 early fragments were searched again, about three times as hard and from another seed. In rev-vdW-DF2 that found a state over 0.1 eV lower (3% of a mean formation energy) in 6 of them, by at most 0.8 eV. The larger ones among them had had about 50 to 65 starts on PET-MAD, where later ones have 112."], "formation_energy_eV": {"reaction": "6 CH4(g) → ring-C6* + 12 H2(g)", "rev-vdW-DF2": 8.22, "r²SCAN+rVV10": 9.11, "optB88-vdW": 8.58, "RPBE": 10.23, "range": "2.01 eV, 22% of their mean size (0.89 eV without RPBE)", "signs": "agree"}, "formation_energy_per_atom_eV": {"rev-vdW-DF2": 1.37, "r²SCAN+rVV10": 1.52, "optB88-vdW": 1.43, "RPBE": 1.7}, "in_rev-vdW-DF2": {"bonded": "C to 3 Mo (×6)", "bonds_to_the_slab_Å": {"C1–Mo(s)": [2.27, 2.33, 2.38], "C2–Mo(s)": [2.22, 2.24, 2.5], "C3–Mo(s)": [2.22, 2.22, 2.25], "C4–Mo(s)": [2.17, 2.22, 2.37], "C5–Mo(s)": [2.18, 2.24, 2.4], "C6–Mo(s)": [2.17, 2.29, 2.35]}, "own_bonds_Å": {"C1–C2": 1.47, "C2–C3": 1.44, "C3–C4": 1.46, "C4–C5": 1.47, "C1–C6": 1.51, "C5–C6": 1.46}, "bader_charge_e": -2.87, "bader_charges_e": {"C1": -0.43, "C2": -0.47, "C3": -0.49, "C4": -0.49, "C5": -0.47, "C6": -0.52}, "work_function_eV": {"clean": 4.45, "with_it": 4.57}, "d_band_centre_of_the_bonded_atoms_when_clean_eV": -0.19, "largest_move_of_a_slab_atom_Å": 0.23, "wavenumbers_cm-1": "200 227 298 357 431 442 497 537 560 585 608 807 827 871 890 993 1036 1122", "poses_and_their_eV_above_it_on_the_structures_mesh": [["C to 3 Mo (×6)", 0.0], ["C to 2 Mo (×2); C to 3 Mo (×4)", 0.7]], "structure_Å": "C1 0.00 0.00 0.54; C2 1.45 -0.24 0.59; C3 2.41 0.76 0.95; C4 2.01 2.14 1.15; C5 0.59 2.47 0.97; C6 -0.38 1.46 0.56; Mo(s) 0.37 -1.01 -1.52; Mo(s) 1.29 1.46 -0.83; Mo(s) -1.51 -1.63 0.06; Mo(s) 3.30 -0.52 -0.63; Mo(s) 4.10 1.95 0.04; Mo(s) 2.19 4.03 0.09; Mo(s) -0.74 3.42 -0.57; Mo(s) -1.64 1.00 -1.37"}, "run_times": ["a search for a fragment's poses with the learned potential PET-MAD (72 atoms): 237 s on 16 vCPUs (AMD EPYC).", "relaxations with a learned potential, and not DFT (72 atoms): 18 s on one shared H100.", "rev-vdW-DF2 relaxation of a slab, 3 runs (66 to 72 atoms): 29 to 287 s each on 16 vCPUs (AMD EPYC, Intel Xeon).", "rev-vdW-DF2 single point on a slab, with a search for lower electronic states, 3 runs (66 to 72 atoms): 15 to 436 s each on 16 vCPUs (AMD EPYC, Intel Xeon).", "r²SCAN+rVV10 single point on a slab, with a search for lower electronic states, 2 runs (66 to 72 atoms): 109 to 139 s each on 16 vCPUs (AMD EPYC).", "optB88-vdW single point on a slab, with a search for lower electronic states, 2 runs (66 to 72 atoms): 31 to 62 s each on 16 vCPUs (AMD EPYC).", "RPBE single point on a slab, with a search for lower electronic states, 2 runs (66 to 72 atoms): 29 to 89 s each on 16 vCPUs (AMD EPYC, Intel Xeon).", "rev-vdW-DF2 force constants of an adsorbate by finite differences in the DFT code (72 atoms): 2,643 s on 16 vCPUs (Intel Xeon)."]}